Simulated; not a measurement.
{"title": "On amorphous SiO₂ with 1.4 free OH per nm², SiF₄ hands one F to one Si atom, while the rest of it bonds to an O atom", "sort": "barrier of a ligand's transfer to an oxide", "process": "A model of a step in thermal atomic layer etching. Materials and reagents are varied systematically, so this pair needn't be a known or workable etch.", "equation": "O* + SiF₄ → O–SiF₃* + F*", "notation": "A star marks what is bound to the surface. Each gas is the one written molecule, though some would condense or form dimers, as those of Al and Ga do strongly.", "surface": "amorphous SiO₂ with 1.4 free OH per nm². The reacting atom is one of the top Si atoms, chosen for its low coordination. It starts with 4 O as neighbours. Only paths that hand the ligand to that atom were searched.", "series": [{"series": "On oxides, SiF₄ hands one F to a metal atom, while the rest of it bonds to an O atom", "what_changes": "the surface", "here": "amorphous SiO₂ with 1.4 free OH per nm²"}, {"series": "On amorphous SiO₂ with 1.4 free OH per nm², a reagent hands one F to one Si atom, while the rest of it bonds to an O atom", "what_changes": "the reagent", "here": "SiF₄"}, {"series": "On amorphous SiO₂ with 1.4 free OH per nm², MF₄ hands one F to one Si atom, while the rest of it bonds to an O atom", "what_changes": "the central atom M", "here": "Si"}], "method": {"slab": "The slab was cut from a glass that the learned potential PET-MAD-S 1.6 quenched from the melt, and that r²SCAN+rVV10 relaxed to zero stress. Its lower part is held, and the cut bonds there are capped with H or OH. That potential chose which silanols to condense, and annealed the top, and r²SCAN+rVV10 then chose among several forms. For this record DFT relaxed all but the 34 held atoms of the slab's 95 (Si₂₉H₈O₅₈), in a periodic cell of 12.05 by 12.04 Å at 91° (1.45 nm²) that is 25 Å high.", "dft": "Plane-wave PAW DFT, with a cutoff of 570 eV (around which the plane waves fade out), the Γ point alone, Gaussian smearing of 0.02 eV and a dipole correction. Each gas is one molecule in a box, at the same cutoff. Structures were converged on r²SCAN+rVV10's own forces, to 0.03 eV/Å unless a doubt says otherwise, by our optimiser, in which a learned potential only chooses the next point. Each energy is then a single point with a search for lower electronic states, magnetic ones included. The values in HSE06-D3(BJ), rev-vdW-DF2, RPBE and ωB97M-V are such single points on r²SCAN+rVV10's structures, and not those methods' own minima or saddles. RPBE has no dispersion term, so can put a state that dispersion binds, as it does a large adsorbed molecule, far too high.", "search": "Paths were searched with the potential PET-MAD (PET-MAD-S 1.6, learned from r²SCAN without spin), with D3(BJ) added. From 16 choices of reacting atoms it relaxed 224 poses with the bonds half made, tried to climb from 35 of them to saddles, and drove the bonds from 20 other starts, and found 18 paths, repeats included. The choices were of these sorts: Si goes to a terminal O of the same Si atom; Si goes to a bridging O of the same Si atom. 2 of the lowest paths were then tried in DFT. The record gives one that runs downhill from the gas if there is one, and otherwise the lowest, preferring those without side reactions. Each saddle has a negative curvature in DFT, and was followed down on both sides. A lower path, or another reaction altogether, may exist. Any barrier between the gas and the path's start wasn't searched for in DFT.", "clusters": "A value “on a cluster” is the slab's in ωB97M-V, plus the named method's less ωB97M-V's on H6F4O4Si3, which is cut from each structure around the reacting atoms, with H on its 5 cut bonds. A gas is its own cluster. Those runs are the DFT code's, all-electron and scalar-relativistic, with the functionals in x2c-TZVPPall with added diffuse functions, and with no counterpoise correction. CCSD(T) is on restricted Hartree–Fock orbitals, with a frozen core and frozen natural orbitals, in x2c-TZVPPall, and MP2 adds the step to x2c-QZVPPall with diffuse functions, without extrapolating. Whatever the cluster leaves out, such as most of a molecule's binding by dispersion, stays the hybrid's. As a test of the cut, the change from r²SCAN+rVV10 to ωB97M-V in the barrier differs by 0.01 eV between cluster and slab, or 1% of that value.", "zero_point_terms": "They are harmonic, from the vibrations of 12 atoms at and around the reacting bonds, with all the others held.", "warnings": "The optimiser's points go through the program's interface for dynamics, which can warn of a trajectory's energy whenever the search jumps to an unrelated structure. A real change of electronic state at a given structure shows against its single point, and is then listed as a doubt."}, "known_errors": ["This sort of step hasn't been checked against measurements on surfaces.", "A search with twice the effort and another seed led DFT to a highest saddle or a product over 0.1 eV lower in 8 of 28 repeated cases (by up to 1.19 eV), and to another sort of outcome in 3. On bare oxides alone, it found a lower one in 4 of 7. A finer k-mesh changed 14 cases' energies by 0.003 eV on average (0.4% of their mean size), and by at most 0.01.", "Molecules and crystals passed our check of the changes between like cases, against measured or tabulated enthalpies, which include the vibrations that these energies lack. r²SCAN+rVV10's mean errors, with their shares of the enthalpies' mean size, were 0.17 eV (5%) for 19 sublimations of halides, 0.10 eV (9%) for 13 gaseous dimers and adducts, 0.31 eV (33%) for 9 gas reactions that each exchange two to four F for Cl (half of it from InF₃ alone) and 0.33 eV (35%) for 4 reactions that form gaseous acetylacetonates. In the first two groups its values mostly lie above the enthalpies. On r²SCAN+rVV10's structures the four shares were 4, 8, 50 and 52% in HSE06-D3(BJ); 11, 10, 39 and 46% in rev-vdW-DF2; 43, 42, 41 and 53% in RPBE; 4, 5, 35 and 24% in ωB97M-V.", "Energies are electronic ones, extrapolated to no smearing, with no zero-point, thermal or entropy terms and no spin–orbit coupling. They hold for this slab and coverage, and the slab's size wasn't varied for this case.", "Products in which the halogen has also taken the site of one of the surface's O weren't sought, so the series leave out the few that turned up. "], "doubts": ["This is one patch of 1.5 nm² of one glass, whose sites differ from each other and from other patches'. It has strained small rings, and hollows about 5 Å deep. Its two silanols are a vicinal pair, with no hydrogen bond. One top Si is strongly flattened, and may be unusually reactive.", "The reacting Si is in a strained three-membered ring, so it's probably more reactive than most of a silica surface."], "reacting_bonds": {"site_and_mechanism": "Si goes to a bridging O of the same Si atom", "bonds_to_form": ["F100–Si79", "Si96–O80"], "bonds_to_break": ["Si96–F100"], "bonds_free_to_break_or_stay": ["O80–Si79"]}, "outcome": "One saddle was found on the path.", "values": [{"quantity": "barrier", "definition": "The energy of the saddle less that of the adsorbed complex. The path itself starts 0.09 eV above the latter, and no barrier between those two was calculated.", "eV": {"r²SCAN+rVV10": 0.94, "CCSD(T) on a cluster": 1.16, "HSE06-D3(BJ)": 0.98, "rev-vdW-DF2": 0.95, "RPBE": 1.07, "ωB97M-V": 0.98}, "agreement": "The slab's 4 methods with dispersion span 0.04 eV, or 4% of r²SCAN+rVV10's value.", "zero_point_term_to_add_eV": {"r²SCAN+rVV10": 0.0}}, {"quantity": "saddle's energy from the gas", "definition": "The energy of the saddle less that of the reactants apart. It's negative where the saddle lies below the gas's level.", "eV": {"r²SCAN+rVV10": 0.41, "CCSD(T) on a cluster": 0.68, "HSE06-D3(BJ)": 0.54, "rev-vdW-DF2": 0.62, "RPBE": 1.45, "ωB97M-V": 0.48}, "agreement": "The slab's 4 methods with dispersion agree on the sign, and span 0.21 eV, or 51% of r²SCAN+rVV10's value. RPBE, without dispersion, has the same sign as r²SCAN+rVV10.", "zero_point_term_to_add_eV": {"r²SCAN+rVV10": 0.03}}, {"quantity": "reverse barrier", "definition": "The energy of the saddle less that of the path's end.", "eV": {"r²SCAN+rVV10": 2.35, "CCSD(T) on a cluster": 2.52, "HSE06-D3(BJ)": 2.44, "rev-vdW-DF2": 2.19, "RPBE": 2.41, "ωB97M-V": 2.33}, "agreement": "The slab's 4 methods with dispersion span 0.25 eV, or 11% of r²SCAN+rVV10's value.", "zero_point_term_to_add_eV": {"r²SCAN+rVV10": -0.02}}, {"quantity": "largest rise", "definition": "Each method's own largest rise from one state to a later one, between the reactants and the products, among the states that it calculated. In r²SCAN+rVV10 it's from the adsorbed complex to the saddle.", "eV": {"r²SCAN+rVV10": 0.94, "CCSD(T) on a cluster": 1.16, "HSE06-D3(BJ)": 0.98, "rev-vdW-DF2": 0.95, "RPBE": 1.45, "ωB97M-V": 0.98}, "agreement": "The slab's 4 methods with dispersion span 0.04 eV, or 4% of r²SCAN+rVV10's value.", "zero_point_term_to_add_eV": {"r²SCAN+rVV10": 0.0}}, {"quantity": "adsorption energy", "definition": "The energy of the adsorbed complex less that of the reactants apart. It's negative where the gas binds, before it reacts. Only places near the reacting sites were searched.", "eV": {"r²SCAN+rVV10": -0.53, "CCSD(T) on a cluster": -0.48, "HSE06-D3(BJ)": -0.43, "rev-vdW-DF2": -0.33, "RPBE": 0.38, "ωB97M-V": -0.5}, "agreement": "The slab's 4 methods with dispersion agree on the sign, and span 0.20 eV, or 38% of r²SCAN+rVV10's value. RPBE, without dispersion, has the opposite sign to r²SCAN+rVV10.", "zero_point_term_to_add_eV": {"r²SCAN+rVV10": 0.02}}, {"quantity": "reaction energy", "definition": "The energy of the path's end less that of the reactants apart. It's negative where the step releases energy. The product is the minimum in which this path ends, and may not be the lowest.", "eV": {"r²SCAN+rVV10": -1.94, "CCSD(T) on a cluster": -1.84, "HSE06-D3(BJ)": -1.9, "rev-vdW-DF2": -1.58, "RPBE": -0.96, "ωB97M-V": -1.85}, "agreement": "The slab's 4 methods with dispersion agree on the sign, and span 0.36 eV, or 19% of r²SCAN+rVV10's value. RPBE, without dispersion, has the same sign as r²SCAN+rVV10.", "zero_point_term_to_add_eV": {"r²SCAN+rVV10": 0.05}}], "rate_constants": {"about": "log₁₀ of rates in s⁻¹ over one saddle at one site, by harmonic transition-state theory. Each takes its method's energies, and r²SCAN+rVV10's quantum vibrations of the atoms that the zero-point terms cover, with those under 50 cm⁻¹ raised to that. The spread is that of the methods with dispersion. It isn't the whole error, since tunnelling, other paths, anharmonic motion and the other atoms' entropy are left out. None is given where a barrier is too low for the theory, or from a molecule that the method binds by under 3kT. They haven't been checked against measurements, and aren't rates of growth or etching.", "tables": [{"of": "From the gas over the saddle. It's for a free site and an ideal gas at 1 Torr, and holds while adsorbed molecules mostly desorb again. None is given where they would mostly fill the site.", "rates": [{"celsius": 150, "log10_per_second": {"r²SCAN+rVV10": -4.7, "CCSD(T) on a cluster": -8.0, "HSE06-D3(BJ)": -6.3, "rev-vdW-DF2": -7.2, "RPBE": -17.1, "ωB97M-V": -5.5}, "spread_in_decades": 3.3}, {"celsius": 250, "log10_per_second": {"r²SCAN+rVV10": -3.6, "CCSD(T) on a cluster": -6.2, "HSE06-D3(BJ)": -4.9, "rev-vdW-DF2": -5.6, "RPBE": -13.6, "ωB97M-V": -4.3}, "spread_in_decades": 2.6}, {"celsius": 350, "log10_per_second": {"r²SCAN+rVV10": -2.8, "CCSD(T) on a cluster": -5.1, "HSE06-D3(BJ)": -3.9, "rev-vdW-DF2": -4.5, "RPBE": -11.3, "ωB97M-V": -3.4}, "spread_in_decades": 2.3}]}, {"of": "From the adsorbed complex over the saddle. The molecule can desorb instead, so this doesn't rank gases by how readily they react.", "rates": [{"celsius": 150, "log10_per_second": {"r²SCAN+rVV10": 0.4, "CCSD(T) on a cluster": -2.2, "HSE06-D3(BJ)": 0.0, "rev-vdW-DF2": 0.3, "RPBE": null, "ωB97M-V": -0.1}, "spread_in_decades": 2.6}, {"celsius": 250, "log10_per_second": {"r²SCAN+rVV10": 2.5, "CCSD(T) on a cluster": 0.4, "HSE06-D3(BJ)": 2.2, "rev-vdW-DF2": 2.4, "RPBE": null, "ωB97M-V": 2.1}, "spread_in_decades": 2.1}, {"celsius": 350, "log10_per_second": {"r²SCAN+rVV10": 4.0, "CCSD(T) on a cluster": 2.2, "HSE06-D3(BJ)": 3.7, "rev-vdW-DF2": 3.9, "RPBE": null, "ωB97M-V": 3.6}, "spread_in_decades": 1.8}]}, {"of": "Backwards from the path's end over the saddle.", "rates": [{"celsius": 150, "log10_per_second": {"r²SCAN+rVV10": -15.9, "CCSD(T) on a cluster": -18.0, "HSE06-D3(BJ)": -17.1, "rev-vdW-DF2": -14.1, "RPBE": -16.7, "ωB97M-V": -15.7}, "spread_in_decades": 3.9}, {"celsius": 250, "log10_per_second": {"r²SCAN+rVV10": -10.7, "CCSD(T) on a cluster": -12.3, "HSE06-D3(BJ)": -11.6, "rev-vdW-DF2": -9.2, "RPBE": -11.2, "ωB97M-V": -10.5}, "spread_in_decades": 3.1}, {"celsius": 350, "log10_per_second": {"r²SCAN+rVV10": -7.1, "CCSD(T) on a cluster": -8.4, "HSE06-D3(BJ)": -7.8, "rev-vdW-DF2": -5.8, "RPBE": -7.6, "ωB97M-V": -6.9}, "spread_in_decades": 2.6}]}]}, "states": {"about": "All of these are r²SCAN+rVV10's, unless a key names another method. An atom's number is its place in the cell, and a bonded neighbour is any atom within about 1.3 times the sum of the covalent radii, which at a saddle can be a mere contact. Energies count from the surface before the step, with any arriving gas far away. An imaginary wavenumber is from DFT's curvature along a direction that the optimiser's model gave, so its size is a lower limit. Stiff vibrations are the harmonic ones above 1300 cm⁻¹, of the atoms around the reacting bonds alone. A slab's gap and edges are those of the whole thin slab at its k-points, surface states and underside included, so they aren't the material's own. Where a molecule has no bound empty level, its LUMO is a state of its box. The dipole is the whole cell's, and is positive where its positive end is on top.", "in_order": [{"state": "the surface before the step", "is": "a minimum", "lengths_Å": {"O80–Si79": 1.67}, "stiff_vibrations_per_cm": [3893], "bonded_neighbours_Å": {"Si79": "O94 1.62, O70 1.62, O68 1.65, O80 1.67", "O80": "Si75 1.67, Si79 1.67"}, "bader_charges_e": {"Si79": 3.34, "O80": -1.67}, "gap_eV": {"r²SCAN+rVV10": 5.78, "HSE06-D3(BJ)": 6.88}, "band_edges_from_the_vacuum_eV": {"r²SCAN+rVV10": {"highest_filled": -7.84, "lowest_empty": -2.07}, "HSE06-D3(BJ)": {"highest_filled": -8.77, "lowest_empty": -1.89}}, "dipole_e_Å": -0.31}, {"state": "the arriving gas", "is": "a molecule of SiF₄", "lengths_Å": {"Si96–F100": 1.56}, "bonded_neighbours_Å": {"Si96": "F100 1.56, F98 1.56, F99 1.56, F97 1.56", "F100": "Si96 1.56"}, "bader_charges_e": {"Si96": 3.4, "F100": -0.85}, "homo_lumo_gap_eV": {"r²SCAN+rVV10": 10.54, "HSE06-D3(BJ)": 11.55}}, {"state": "the adsorbed complex", "is": "a minimum off the path, the lowest that was found with the gas whole, which may lie at another site", "energy_eV": -0.53, "lengths_Å": {"Si96–F100": 1.56, "Si96–O91": 2.83, "F97–Si71": 3.06}, "stiff_vibrations_per_cm": [3896], "bonded_neighbours_Å": {"Si71": "O65 1.65, O66 1.66, O78 1.67, O90 1.69", "O91": "H92 0.96, Si72 1.63", "Si96": "F100 1.56, F98 1.56, F99 1.56, F97 1.57", "F97": "Si96 1.57", "F100": "Si96 1.56"}, "bader_charges_e": {"Si71": 3.32, "O91": -1.43, "Si96": 3.4, "F97": -0.86, "F100": -0.85, "sum over the atoms from the gas": -0.03}, "gap_eV": {"r²SCAN+rVV10": 5.78, "HSE06-D3(BJ)": 6.89}, "dipole_e_Å": -0.35}, {"state": "the path's start", "is": "a minimum", "energy_eV": -0.43, "lengths_Å": {"F100–Si79": 3.39, "Si96–O80": 3.21, "Si96–F100": 1.56, "O80–Si79": 1.68}}, {"state": "the saddle", "is": "a saddle", "energy_eV": 0.41, "lengths_Å": {"F100–Si79": 2.11, "Si96–O80": 1.85, "Si96–F100": 1.71, "O80–Si79": 1.94}, "angles_deg": {"Si96–F100–Si79": 102, "O80–Si79–F100": 66, "F100–Si96–O80": 77, "Si79–O80–Si96": 104}, "imaginary_wavenumber_per_cm": 178, "stiff_vibrations_per_cm": [3880], "bonded_neighbours_Å": {"Si79": "O94 1.62, O70 1.62, O68 1.63, O80 1.94, F100 2.11", "O80": "Si75 1.69, Si96 1.85, Si79 1.94", "Si96": "F98 1.58, F99 1.60, F97 1.60, F100 1.71, O80 1.85", "F100": "Si96 1.71, Si79 2.11"}, "bader_charges_e": {"Si79": 3.31, "O80": -1.67, "Si96": 3.39, "F100": -0.88, "sum over the atoms from the gas": -0.06}, "gap_eV": {"r²SCAN+rVV10": 5.79, "HSE06-D3(BJ)": 6.92}, "dipole_e_Å": -0.69}, {"state": "the path's end", "is": "a minimum", "energy_eV": -1.94, "lengths_Å": {"F100–Si79": 1.6, "Si96–O80": 1.6, "Si96–F100": 3.07, "O80–Si79": 3.42}, "stiff_vibrations_per_cm": [3856], "bonded_neighbours_Å": {"Si79": "O70 1.60, O94 1.61, O68 1.63, F100 1.60", "O80": "Si96 1.60, Si75 1.63", "Si96": "F98 1.56, F97 1.56, F99 1.57, O80 1.60", "F100": "Si79 1.60"}, "bader_charges_e": {"Si79": 3.35, "O80": -1.68, "Si96": 3.39, "F100": -0.88, "sum over the atoms from the gas": -0.06}, "gap_eV": {"r²SCAN+rVV10": 5.98, "HSE06-D3(BJ)": 7.12}, "dipole_e_Å": -0.65}]}, "structures": {"about": "Positions in Å of the reacting groups and the atoms that hold them, with the vacuum along +z. The minima and saddles are r²SCAN+rVV10's. The slab is periodic in its plane, so two bonded atoms may be printed a cell apart.", "the path's start": "O68 11.74 6.11 13.33; O70 9.82 6.08 15.10; Si75 13.24 8.57 14.42; Si79 11.42 6.30 14.94; O80 12.14 7.75 15.38; O94 12.10 5.14 15.84; Si96 10.19 9.94 16.68; F97 11.67 10.33 16.37; F98 10.16 9.16 18.03; F99 9.35 11.25 16.84; F100 9.52 9.03 15.60", "the saddle": "O68 11.72 6.29 13.40; O70 9.81 5.63 15.00; Si75 13.34 8.65 14.43; Si79 11.26 6.34 14.96; O80 12.26 7.91 15.51; O94 12.09 5.40 15.98; Si96 11.01 8.95 16.40; F97 12.07 10.14 16.32; F98 11.12 8.08 17.71; F99 9.75 9.87 16.72; F100 10.06 8.05 15.31", "the path's end": "O68 11.57 6.03 13.16; O70 9.63 5.00 14.71; Si75 13.34 8.73 14.62; Si79 10.92 5.95 14.65; O80 12.82 8.39 16.12; O94 11.98 5.43 15.74; Si96 11.84 8.88 17.29; F97 12.66 9.61 18.40; F98 11.15 7.63 17.93; F99 10.74 9.86 16.76; F100 10.41 7.43 14.99"}, "run_times": ["search for a molecule's low forms with the learned potential OrbMol-v2 (5 atoms): 18 s on 8 vCPUs (AMD EPYC).", "search for the step's paths with the learned potential PET-MAD and D3(BJ) (100 atoms): 3,841 s on 16 vCPUs (AMD EPYC).", "r²SCAN+rVV10 relaxation, with the learned potential PET-MAD choosing the steps, 9 runs (95 to 100 atoms): 47 to 110 s each on 16 vCPUs (AMD EPYC, Intel Xeon).", "r²SCAN+rVV10 single point, with a search for lower electronic states, 12 runs (95 to 100 atoms): 45 to 124 s each on 16 vCPUs (AMD EPYC, Intel Xeon, Intel Xeon 6975P-C).", "r²SCAN+rVV10 relaxation of a molecule in the DFT code, with the learned potential PET-MAD choosing the steps (5 atoms): 31 s on 8 vCPUs (AMD EPYC).", "r²SCAN+rVV10 single point of a molecule in the DFT code, with a search for lower electronic states (5 atoms): 36 s on 8 vCPUs (Intel Xeon).", "r²SCAN+rVV10 search for saddles and their ends in the DFT code, with the learned potential PET-MAD choosing the steps (100 atoms): 553 s on 16 vCPUs (Intel Xeon).", "search for the lowest product with the learned potential PET-MAD and D3(BJ) (100 atoms): 713 s on 16 vCPUs (AMD EPYC).", "rev-vdW-DF2 single point of a molecule in the DFT code, with a search for lower electronic states (5 atoms): 19 s on 8 vCPUs (Intel Xeon).", "RPBE single point of a molecule in the DFT code, with a search for lower electronic states (5 atoms): 7 s on 8 vCPUs (AMD EPYC).", "HSE06-D3(BJ) single point of a molecule in the DFT code, with a search for lower electronic states (5 atoms): 25 s on 8 vCPUs (AMD EPYC).", "ωB97M-V single point of a molecule in the DFT code, with a search for lower electronic states (5 atoms): 38 s on 8 vCPUs (AMD EPYC).", "rev-vdW-DF2 single point, with a search for lower electronic states (95 atoms): 84 s on 16 vCPUs (Intel Xeon).", "RPBE single point, with a search for lower electronic states (95 atoms): 27 s on 16 vCPUs (Intel Xeon).", "HSE06-D3(BJ) single point, with a search for lower electronic states (95 atoms): 12 s on one H100.", "ωB97M-V single point, with a search for lower electronic states (95 atoms): 22 s on one H100.", "rev-vdW-DF2 single points on 3 structures in the DFT code, with a search for lower electronic states (100 atoms): 87 s on 16 vCPUs (AMD EPYC).", "RPBE single points on 3 structures in the DFT code, with a search for lower electronic states (100 atoms): 55 s on 16 vCPUs (AMD EPYC).", "HSE06-D3(BJ) single points on 3 structures in the DFT code, with a search for lower electronic states (100 atoms): 39 s on one H100.", "ωB97M-V single points on 3 structures in the DFT code, with a search for lower electronic states (100 atoms): 74 s on one H100.", "r²SCAN+rVV10 force constants by finite differences in the DFT code, 4 runs (95 to 100 atoms): 417 to 880 s each on 16 vCPUs (AMD EPYC, Intel Xeon).", "r²SCAN+rVV10 force constants by finite differences in the DFT code (5 atoms): 88 s on 8 vCPUs (AMD EPYC).", "single points of a molecule or a capped cluster in HSE06-D3(BJ), ωB97M-V, r²SCAN+rVV10, in a triple-zeta basis, in the DFT code, 5 runs (5 to 17 atoms): 5 to 16 s each on 8 vCPUs (AMD EPYC, Intel Xeon).", "CCSD(T) of a molecule or a capped cluster in a triple-zeta basis, with MP2 in a quadruple-zeta one, in the DFT code (12 atoms): 66 s on 16 vCPUs (Intel Xeon).", "CCSD(T) of a molecule or a capped cluster in a triple-zeta basis, with MP2 in a quadruple-zeta one, in the DFT code (5 atoms): 19 s on 8 vCPUs (AMD EPYC).", "CCSD(T) of a molecule or a capped cluster in a triple-zeta basis, with MP2 in a quadruple-zeta one, in the DFT code, 3 runs (17 atoms): 50 to 121 s each on 32 vCPUs (AMD EPYC, Intel Xeon)."]}